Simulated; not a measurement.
{"formula": "CuAuO2", "space_group": "P6_3/mmc", "property": "Bader charges", "method": {"name": "r²SCAN, with Bader's analysis of the density", "program": "our DFT code", "known_error": "In our tests on over 100 crystals, our DFT code's and VASP's mean charges of an element differed by 0.01 e in the median, and by about 0.3 e at most, in perchlorates, where our DFT code's match a calculation with all the electrons."}, "notes": ["A Bader charge is not an oxidation state: in a salt it's usually smaller, and in an alloy it also counts how the atoms share the space.", "Our own script averages the atoms' charges, and gives any maximum of the density on a bond between two like atoms of a non-metal or metalloid to those atoms.", "Electrons between the atoms, as in an electride, count as an atom's unless the density has a maximum there.", "The values leave out spin–orbit coupling.", "The remaining notes are on the crystal's structure and ground state.", "Without a U, r²SCAN can turn an insulating oxide or halide with moments into a metal.", "r²SCAN can give a metal moments that are too large, or that the real one lacks, and can choose the wrong order."], "caution": "The crystal's structure or ground state is in some doubt; see the notes after the results.", "structure": {"cell": {"a": 2.985, "c": 12.142}, "sites": [["Cu", "2a", 0, 0, 0], ["Au", "2c", "1/3", "2/3", 0.25], ["O", "4f", "1/3", "2/3", 0.0836]], "relaxed_in": "r²SCAN", "starting_structure": "a calculated one from the Alexandria database"}, "values": {"mean_charges_e": {"Cu": 1.39, "Au": 0.56, "O": -0.97}, "mean_basin_volumes_Å3": {"Cu": 7.8, "Au": 18.2, "O": 10.4}}, "ground_state": {"method": "r²SCAN", "program": "our DFT code", "energy_above_hull_meV_per_atom": 0, "magnetic_order": "ferromagnetic", "kind_of_order_is_decided_in_this_method": false}, "notes_on_the_results": {"notes": ["The remaining notes are on the crystal's structure and ground state.", "The magnetic order is undecided, since the lowest states are too close to rank with confidence.", "A non-collinear magnetic order, of which none was calculated, is likely to be lower."]}, "run_times": {"this_property": ["Our DFT code, r²SCAN single point with Bader charges (8 atoms, 1,156 k-points, spin-polarised): 68 s on 4 vCPUs (Intel Xeon)."]}}